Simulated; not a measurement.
{"formula": "Ag2Au2Bi", "space_group": "C2/m", "property": "Bader charges", "method": {"name": "r²SCAN, with Bader's analysis of the density", "program": "our DFT code", "known_error": "In our tests on over 100 crystals, our DFT code's and VASP's mean charges of an element differed by 0.01 e in the median, and by about 0.3 e at most, in perchlorates, where our DFT code's match a calculation with all the electrons."}, "notes": ["A Bader charge is not an oxidation state: in a salt it's usually smaller, and in an alloy it also counts how the atoms share the space.", "Our own script averages the atoms' charges, and gives any maximum of the density on a bond between two like atoms of a non-metal or metalloid to those atoms.", "Electrons between the atoms, as in an electride, count as an atom's unless the density has a maximum there.", "The values leave out spin–orbit coupling."], "structure": {"cell": {"a": 9.596, "b": 4.247, "c": 6.74, "beta": 133.8}, "sites": [["Ag", "4i", 0.1918, 0, 0.5983], ["Au", "4i", 0.4081, 0, 0.2172], ["Bi", "2a", 0, 0, 0]], "relaxed_in": "r²SCAN", "starting_structure": "a calculated one from the Alexandria database"}, "values": {"mean_charges_e": {"Ag": 0.13, "Au": -0.38, "Bi": 0.49}, "mean_basin_volumes_Å3": {"Ag": 17.4, "Au": 21.1, "Bi": 22.0}}, "ground_state": {"method": "r²SCAN", "program": "our DFT code", "energy_above_hull_meV_per_atom": 105, "magnetic_order": "none"}, "run_times": {"this_property": ["Our DFT code, r²SCAN single point with Bader charges (5 atoms, 900 k-points): 45 s on 4 vCPUs (Intel Xeon)."]}}